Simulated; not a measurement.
{"material": "Im-3m Mo(110) on Fd-3m HfW₂(110)", "family": "joints between two conductors", "design": {"substrate": "HfW2", "film": "Mo", "fit": 1}, "method": "One abrupt interface between two stoichiometric slabs in vacuum, at 0 K, with the film strained to the substrate. Indices are on the axes of each space group's standard setting. Each crystal was relaxed beforehand in r²SCAN+rVV10 in VASP. The learned potential PET-MAD ranked its faces and endings, and with D3 chose the arrangement, and but for magnetic metals and some other magnets set the film's thinning and inner displacements and each slab's far face, which DFT holds as they are. r²SCAN+rVV10 in our DFT code (PAW, 480 eV, dipole correction) relaxed up to 6 Å on each side of the interface, and the same atoms of each slab alone, for up to three pairs of endings. The values are those of the pair with the highest work of separation less the cost of its two cuts, which is the potential's less what the bare slabs gain in DFT.", "check_against_measurements": {"summary": "The works were compared with published values for 30 pairs. The 6 pairs of solid elements, whose values rest on estimated surface energies, were 0.27 J/m² off (root mean square), but the 24 of a metal on a carbide, nitride or boride, mostly measured as liquid drops and then raised by 28% (the median by which the solid metals' calculated surface energies exceed their liquids' measured surface tensions), were 1.3 J/m² too high on average, and their differences hardly beat predicting none (1.15 against 1.26 J/m²). The work functions of 41 faces, nearly all of elements, were 0.31 eV off, and 0.11 eV too low on average. Works between other compounds, and the distance, are unchecked. About a fifth of the library was added after this comparison: most of its magnets, ordered alloys and semimetals, every crystal of over 24 atoms, and those with Pr, Nd or a noble gas.", "properties": {"work of separation": {"bar": "missed, with an error in a change of 1.18 J/m², against a bar of 0.45 and 1.44 for predicting no change", "least_change_taken_as_resolved": "1.45 J/m²"}, "contact potential": {"bar": "missed, with an error in a change of 0.41 eV, against a bar of 0.30 and 0.82 for predicting no change", "least_change_taken_as_resolved": "0.45 eV"}}}, "warnings": ["Nothing tests how far the two crystals would react in time, or whether this interface could be grown. Other faces, endings or oxygen contents can give very different values."], "substrate": {"formula": "HfW2", "space_group": "Fd-3m", "lattice_lengths_A": [7.558, 7.558, 7.558], "face": "(110)", "cells_in_the_ending": 1, "outer_planes_before_relaxing": "Hf₂W₂, W₂ at 1.3 Å, Hf₂W₂ at 2.7 Å", "on_the_relaxed_bare_face": "each element's outermost atom lies at a depth of 0.0 Å for W and 0.1 Å for Hf", "bare_work_function_eV": 4.22}, "film": {"formula": "Mo", "space_group": "Im-3m", "lattice_lengths_A": [3.149, 3.149, 3.149], "face": "(110)", "cells_in_the_ending": 1, "outer_planes_before_relaxing": "Mo, Mo at 2.2 Å", "note": "The lattice lengths are the unstrained crystal's, and the bare levels the strained film's.", "bare_work_function_eV": 4.78}, "fit": "6 cells of Mo(110) on 1 of HfW₂(110), with [1-1-1] along [1-10], in 40.4 Å² and 66 atoms; the film is strained by −2.0% and −2.0% in the plane and +1.4% along its normal", "values": {"work_of_separation_J_per_m2": 5.29, "shortest_distance_across_A": 2.64, "contact_potential_eV": 0.57}, "standard_errors": {"work_of_separation_J_per_m2": 0.12, "contact_potential_eV": 0.25, "shortest_distance_across_A": 0.14}, "definitions": {"work_of_separation_J_per_m2": "The energy to part the interface into two relaxed slabs, with the film still strained.", "shortest_distance_across_A": "The shortest distance between an atom of the substrate and one of the film.", "contact_potential_eV": "The film's work function less the substrate's, on the bare faces that join.", "standard_errors": "Rough allowances for tied endings, a field in a slab, charge in r²SCAN's bands or a semimetal's gap on the k-mesh. They aren't statistical, and leave out the method's own error."}, "search": ["the learned potential PET-MAD, with D3's dispersion, relaxed 30 placings of 3 pairs of endings, and has a work of separation of 5.56 J/m² for this one", "HfW₂ ends, before relaxing and in one cell of its face, in Hf₂W₂, W₂ at 1.3 Å, Hf₂W₂ at 2.7 Å"], "other_endings": ["in the same DFT with HfW₂ ending in W, Hf₂W₂ at 1.3 Å, W₂ at 2.7 Å (the cut goes through a plane of W₂, and leaves it partly filled, with W), which ranks 0.18 J/m² behind: contact potential +0.63 eV and work of separation 5.11 J/m², with a bare work function of 4.16 eV for HfW₂ and Mo–W nearest across (its joined cell's furthest atom, of W, moved 0.48 Å)", "in the same DFT with HfW₂ ending in W₂, Hf₂W₂ at 1.3 Å, W₂ at 2.7 Å, which ranks 0.24 J/m² behind: contact potential +1.07 eV and work of separation 5.05 J/m², with a bare work function of 3.71 eV for HfW₂ and Mo–W nearest across (its joined cell's furthest atom, of W, moved 0.28 Å)", "another pair of endings ties with the first, in this ranking or in the potential's alone, so its values could have come first"], "bonding": "shortest distance across 2.64 Å (Mo–W, the film's atom first); contacts within 1.17 times their covalent radii and 0.7 Å of both atoms' shortest: Mo–W 19.8 per nm² at 2.64–3.12 Å, Mo–Hf 14.9 per nm² at 2.87–2.94 Å", "structure": {"cell_A": [[5.344, 0.0, 0.0], [0.0, 7.558, 0.0], [0.0, 0.0, 38.4]], "symbols": "W W Hf Hf W W W W Hf Hf W W W W Hf Hf W W W W Hf Hf W W W W Hf Hf W W Mo Mo Mo Mo Mo Mo Mo Mo Mo Mo Mo Mo Mo Mo Mo Mo Mo Mo Mo Mo Mo Mo Mo Mo Mo Mo Mo Mo Mo Mo Mo Mo Mo Mo Mo Mo", "substrate_atoms": 30, "positions_from_the_learned_potential_A": [[2.68, 3.0, 6.59], [0.0, 6.45, 6.59], [2.68, 5.68, 7.79], [0.0, 3.76, 7.8], [1.34, 0.94, 7.65], [4.01, 0.94, 7.65], [0.0, 6.6, 9.06], [2.67, 2.85, 9.06], [0.0, 1.89, 10.37], [2.67, 0.0, 10.37], [4.01, 4.72, 10.43], [1.34, 4.72, 10.43], [2.67, 2.83, 11.75], [0.0, 6.61, 11.75], [2.67, 5.67, 13.09], [0.0, 3.78, 13.09], [1.34, 0.94, 13.09], [4.01, 0.94, 13.09], [5.34, 6.62, 14.42], [2.67, 2.83, 14.42], [0.01, 1.88, 15.75], [2.66, 0.01, 15.76], [4.01, 4.73, 15.77], [1.33, 4.72, 15.77], [2.67, 2.84, 17.13], [5.34, 6.61, 17.13], [2.69, 5.7, 18.32], [5.32, 3.75, 18.32], [1.33, 0.95, 18.39], [4.0, 0.95, 18.4], [4.88, 3.48, 31.81], [0.43, 2.22, 29.63], [4.88, 3.48, 27.37], [0.42, 2.21, 25.13], [4.86, 3.45, 22.88], [0.4, 2.19, 20.66], [0.43, 6.0, 31.81], [1.32, 4.74, 29.63], [0.43, 6.0, 27.37], [1.32, 4.74, 25.12], [0.44, 6.02, 22.89], [1.33, 4.73, 20.77], [1.32, 0.96, 31.81], [2.21, 7.26, 29.63], [1.32, 0.96, 27.37], [2.22, 7.26, 25.14], [1.32, 0.96, 22.82], [2.25, 7.28, 20.65], [2.21, 3.48, 31.81], [3.1, 2.22, 29.63], [2.21, 3.48, 27.37], [3.09, 2.21, 25.13], [2.21, 3.45, 22.89], [3.08, 2.29, 20.47], [3.1, 6.0, 31.81], [3.99, 4.74, 29.63], [3.1, 6.0, 27.37], [3.99, 4.74, 25.13], [3.13, 6.01, 22.89], [4.0, 4.73, 20.72], [3.99, 0.96, 31.81], [4.88, 7.26, 29.63], [3.99, 0.96, 27.37], [4.89, 7.26, 25.12], [3.99, 0.96, 22.84], [4.92, 7.18, 20.48]], "relaxed_positions_A": [[2.68, 3.0, 6.59], [0.0, 6.45, 6.59], [2.68, 5.68, 7.79], [0.0, 3.76, 7.8], [1.34, 0.94, 7.65], [4.01, 0.94, 7.65], [0.0, 6.6, 9.06], [2.67, 2.85, 9.06], [0.0, 1.89, 10.37], [2.67, 0.0, 10.37], [4.01, 4.72, 10.43], [1.34, 4.72, 10.43], [2.67, 2.83, 11.75], [0.0, 6.61, 11.75], [2.67, 5.67, 13.09], [0.0, 3.78, 13.09], [1.34, 0.94, 13.09], [4.01, 0.94, 13.09], [5.34, 6.62, 14.43], [2.67, 2.83, 14.43], [0.0, 1.87, 15.76], [2.67, 0.02, 15.76], [4.01, 4.72, 15.76], [1.33, 4.72, 15.76], [2.68, 2.84, 17.15], [5.33, 6.61, 17.15], [2.69, 5.7, 18.29], [5.33, 3.75, 18.29], [1.33, 0.95, 18.41], [4.0, 0.95, 18.42], [4.89, 3.47, 31.84], [0.44, 2.21, 29.66], [4.89, 3.47, 27.41], [0.43, 2.21, 25.15], [4.88, 3.46, 22.88], [0.43, 2.2, 20.67], [0.44, 5.99, 31.84], [1.33, 4.73, 29.66], [0.44, 5.99, 27.41], [1.33, 4.73, 25.14], [0.44, 6.0, 22.91], [1.33, 4.73, 20.71], [1.33, 0.95, 31.84], [2.22, 7.25, 29.66], [1.33, 0.95, 27.41], [2.23, 7.25, 25.15], [1.33, 0.95, 22.84], [2.23, 7.26, 20.67], [2.22, 3.47, 31.84], [3.11, 2.21, 29.66], [2.22, 3.47, 27.41], [3.1, 2.21, 25.13], [2.22, 3.46, 22.91], [3.1, 2.27, 20.53], [3.11, 5.99, 31.84], [4.0, 4.73, 29.66], [3.11, 5.99, 27.41], [4.0, 4.73, 25.15], [3.12, 6.0, 22.88], [4.0, 4.73, 20.69], [4.0, 0.95, 31.84], [4.89, 7.25, 29.66], [4.0, 0.95, 27.41], [4.9, 7.25, 25.13], [4.0, 0.95, 22.87], [4.9, 7.19, 20.53]], "largest_force_eV_per_A": 0.041}, "run_times": ["structure search with the learned potential PET-MAD and D3 (66 atoms): 116 s on 16 vCPUs (AMD EPYC).", "r²SCAN+rVV10 relaxation of a slab in our DFT code, 7 runs (30 to 66 atoms): 49 to 276 s each on 16 vCPUs (AMD EPYC, Intel Xeon).", "r²SCAN+rVV10 single point of a slab in our DFT code, 7 runs (30 to 66 atoms): 42 to 238 s each on 16 vCPUs (AMD EPYC, Intel Xeon)."]}